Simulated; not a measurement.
{"formula": "LaYO2", "space_group": "R-3m", "property": "electron–phonon coupling and superconductivity", "method": {"name": "An attempt at harmonic phonons and their coupling to the electrons by linear response in r²SCAN, without spin–orbit coupling, and then at the isotropic Eliashberg equations, with an assumed μ* of 0.13, the conventional value (arXiv:cond-mat/9604124), which we take at the phonons' root mean square energy", "program": "dft"}, "notes": ["The DFT code relaxed the crystal again in r²SCAN, where its volume is the same. Linear response gave its harmonic phonons and their coupling to the electrons, on a mesh that stands for a supercell 11 Å wide. The electrons' smearing of 0.4 eV, with which the phonons were calculated, can hide a weak charge-density wave. For the sums over the Fermi surface, the phonons and their coupling were interpolated onto a much denser mesh."], "caution": "Some of these results are doubtful; see the notes after them.", "values": {"electron_phonon_coupling_lambda": null, "superconducting_temperature_K": null}, "structure": {"cell": {"a": 3.857, "c": 19.501}, "sites": [["La", "3a", 0, 0, 0], ["Y", "3b", 0, 0, 0.5], ["O", "6c", 0, 0, 0.3886]], "relaxed_in": "r²SCAN", "starting_structure": "a calculated one from the Alexandria database"}, "ground_state": {"method": "r²SCAN", "program": "dft", "energy_above_hull_meV_per_atom": 120, "magnetic_order": "none"}, "notes_on_the_results": {"notes": ["No value is given. It is a semimetal or a poor metal, with a plasma energy of 1.3 eV in r²SCAN, whose few carriers depend too much on the functional and the mesh.", "The run's numbers follow all the same. They may be far off.", "Coupling: λ = 0.09, with 0.14 states per eV per atom at r²SCAN's Fermi level. The density of states is averaged over much less than 0.1 eV, and a mean over that range differs from it. The phonons that couple have a logarithmic mean of 15.9 meV and a root mean square of 25.1 meV, so λ⟨ω²⟩ = 54 meV². That product goes inversely as the mass of the atoms that move, so it weighs light atoms most, and compares the strength of scattering only between crystals of like masses. The highest phonon is 70.2 meV.", "Phonons under 14.7 meV give half of λ. By wavevector, the 18% of the zone that couples most strongly gives half. The three lowest of the 12 branches give 52%. By the atoms that move, La gives 0.03, Y gives 0.03 and O gives 0.02.", "Transition: the isotropic Eliashberg equations give none down to 0.1 K with an assumed repulsion of μ* = 0.13, or even 0.10.", "The coupling makes the electrons 1 + λ = 1.09 times as heavy, and with that their heat capacity over the temperature is γ = 1.42 mJ/(mol K²) per formula unit. The bands alone give a plasma energy of E = 1.3 eV and a Fermi speed of v = 0.31 × 10⁶ m/s, in the mean over directions. With no isotropic transition, no gap, penetration depth or coherence length is given.", "With an eighth of the points on the mesh for the Fermi surface, λ comes out 3% higher. The full mesh's density of states is within 3% of the converged one. The phonons' own mesh wasn't refined. At q = (0, 0, 1.5) and q = (0.5, 0, 0.5) in the reciprocal axes of the cell that is given, where a distortion would double the primitive cell, the phonons are merely interpolated, so an instability there could be missed.", "The remaining notes are on the crystal's structure and ground state.", "The ground state's bands, in r²SCAN, touch or overlap only slightly, and that functional can close a real gap."], "on_the_method": {"known_error": "In our tests on 39 superconductors it gave 0.3 to 5.5 times the measured transition temperature, and typically 1.3 times, on 20 its λ was typically 1.5 times the value inferred from experiment, and a few metals that hardly superconduct, or don't, got transitions of up to 12 K. Those runs had passed the checks that this one failed."}}, "run_times": {"this_property": ["r²SCAN single point (4 atoms, 108 k-points): 5 s on 4 vCPUs (Intel Xeon).", "r²SCAN relaxation, 2 runs (4 atoms): 7 s (256 k-points, 4 steps) and 9 s (500 k-points, 3 steps) on 4 vCPUs (Intel Xeon).", "r²SCAN relaxation (4 atoms, 2,916 k-points, 3 steps): 10 s on 16 vCPUs (AMD EPYC).", "r²SCAN DFPT electron–phonon coupling with its ground state, Boltzmann resistivity and Eliashberg equations (4 atoms, 432 k-points, 16-point q-mesh, 8,192-point fine k- and q-mesh): 7.3 min on 16 vCPUs (AMD EPYC).", "Together these used 2.0 vCPU-hours."]}}